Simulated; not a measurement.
{"series": "V on Sn's site in different crystals", "what_changes": "the host, in order of its band gap", "about": "These values are gathered from the members' own records, and the series may have further members that aren't given here. A pair of members is compared in the methods that have both. The methods disagree on it if two put it in opposite orders, each by more than any stated margin, and it's otherwise too close to tell if one is within that margin. Signs are counted likewise. A percentage is null where the mean size is within the margin. Agreement between methods doesn't show that they're right.", "quantities": [{"quantity": "the donor level, at which it stops being positive, in eV below the conduction-band bottom", "methods_and_checks": ["Each member is one guest atom in a supercell at one k-point, corrected for the cell's size, and usually by a larger cell in r²SCAN, which in narrow gaps has four. With VASP its structures were searched for in PBEsol and relaxed in r²SCAN, with rVV10 where that is named. The hybrids HSE06 and DD-RSH-CAM, in our DFT code, start mainly from those and from each other's, and r²SCAN's levels are set against HSE06's band edges, so the three aren't independent. Spin–orbit coupling is left out. Where an element has several sites, members may be on different ones. A value that isn't settled is left out, and the members' own records have further doubts. On 104 measured levels r²SCAN was 14% of the gap off on average, which passed our mark. It missed on 3d metals on a site and in Ge. On 105 measured levels HSE06 was 13% of the gap off on average, which passed our mark. It missed on 3d metals on a site, on interstitials and in Ge. On 98 measured levels DD-RSH-CAM was 16% of the gap off on average, which passed our mark. It missed on 3d metals on a site, on interstitials, in Ge, on single acceptors, on interstitial hydrogen and on 3d metals. The tests of the method as it's run here weren't blind: the calculation, and our rules for which values count, were refined after results on those cases had been seen, though nothing was fitted to them. In earlier blind tests against measurement, all three passed our mark on hydrogen and missed it on single donors, and r²SCAN passed it on 3d metals and missed it on single acceptors. A level in the gap is never negative, so the tally of signs says nothing here."], "members": [{"member": "SnO (P4/nmm)", "r²SCAN+rVV10": 0.13, "HSE06": 0.32, "DD-RSH-CAM": 0.54}, {"member": "SnO2 (P4_2/mnm)", "r²SCAN": 1.17, "HSE06": 1.79, "DD-RSH-CAM": 2.88}], "agreement": {"margin": 0.05, "all methods": {"on_each_member's_sign": {"agree": 2, "disagree": 0}, "on_each_pair's_order": {"agree": 1, "disagree": 0}}, "DD-RSH-CAM against HSE06": {"on_each_member's_sign": {"agree": 2, "disagree": 0}, "on_each_pair's_order": {"agree": 1, "disagree": 0}, "mean_difference": 0.655, "mean_absolute_difference_as_percent_of_the_mean_size": 62.1, "mean_absolute_difference_in_changes_between_members_as_percent_of_their_mean_size": 59.2}}}, {"quantity": "formation energy from the elements at 0 K, with the Fermi level in mid-gap, in eV", "methods_and_checks": ["The guest comes from its element at 0 K, and any atom that it replaces returns to its own, so no compound limits their chemical potentials. The Fermi level is in the middle of HSE06's gap, and each method has its own lowest charge there. The elements have r²SCAN's structures and magnetic orders in each method, but for weak moments and moves worth under 0.05 eV, and any change that r²SCAN found in a larger supercell is added in each. Unless it's noted otherwise, the r²SCAN and rev-vdW-DF2 values are VASP's, shifted by our DFT code's difference from it on single points in r²SCAN. The HSE06 value comes from the same code and supercells as its levels, with no dispersion forces. The rev-vdW-DF2 value comes from single points in VASP on r²SCAN's structures and spins, at each charge within 0.5 eV of the lowest in r²SCAN. HSE06's and rev-vdW-DF2's formation energies haven't been checked against measurements."], "members": [{"member": "SnO (P4/nmm)", "note": "The charge in mid-gap is +1 in r²SCAN+rVV10, 0 in HSE06, +1 in rev-vdW-DF2. HSE06's value rests on elemental V, and a hybrid is poorly suited to a metal with partly filled d bands.", "r²SCAN+rVV10": -0.6, "HSE06": -1.59, "rev-vdW-DF2": 0.04}, {"member": "SnO2 (P4_2/mnm)", "note": "The charge in mid-gap is +1 in r²SCAN, 0 in HSE06, +1 in rev-vdW-DF2. HSE06's value rests on elemental V, and a hybrid is poorly suited to a metal with partly filled d bands.", "r²SCAN": -2.17, "HSE06": -2.3, "rev-vdW-DF2": -2.48}], "agreement": {"margin": 0.1, "all methods": {"on_each_member's_sign": {"agree": 1, "disagree": 0, "too_close_to_tell": 1}, "on_each_pair's_order": {"agree": 1, "disagree": 0}}, "rev-vdW-DF2 against HSE06": {"on_each_member's_sign": {"agree": 1, "disagree": 0, "too_close_to_tell": 1}, "on_each_pair's_order": {"agree": 1, "disagree": 0}, "mean_difference": 0.725, "mean_absolute_difference_as_percent_of_the_mean_size": 46.5, "mean_absolute_difference_in_changes_between_members_as_percent_of_their_mean_size": 254.9}}}]}